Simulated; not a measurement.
{"material": "amorphous LaAlO₃", "defect": "interstitial B", "method": "These results are calculated by density functional theory, in the hybrid HSE06 unless a key names another functional. The film is modelled by 6 periodic cells, with no surface, which were chosen from 8 for a low energy and a wide gap. First the learned potential PET-MAD-S 1.6 quenched them from the melt at about 60 K/ps, with springs to keep hot anions from pairing. r²SCAN then aged each by keeping whichever of over 100 local disturbances lowered it, and r²SCAN+rVV10 relaxed it to zero stress. Plain r²SCAN then relaxed its atoms once more. Each site is a random hollow of a cell. The film only relaxes about the defect, and isn't melted or annealed with it, so an impurity that was there during growth may be bonded otherwise. The search can move the defect by a bond or more, and to another place at each charge. Our plane-wave PAW DFT code relaxed each charge at fixed volume and spin, first in r²SCAN (500 eV) from distorted starts and from the neighbouring charges' structures, and then in HSE06 (450 eV) from the best of those, at the k-point (¼, ¼, ¼), with Γ too for the band edges. Spin–orbit coupling and zero-point motion are left out. Charged cells have Kumagai and Oba's correction, and vertical levels that of Gake et al., both in our own code, with the film's dielectric constants from perturbation theory in r²SCAN, at Γ in one to three of its cells.", "known_error": "In our tests, mostly on vacancies, H and main-group guests in oxides and nitrides, a site's thermodynamic level in HSE06 moved by 0.05 eV in VASP at the same structures (root mean square), by 0.2 in a cell four times as large, and by 0.2 with 60% more starts, which moved a mean of six sites by 0.1. Most hardly moved, and a few by 1 eV or more. Those starts moved HSE06's vertical levels by 0.4 eV, and formation energies in both HSE06 and r²SCAN by 0.2, apart from two sites in Si₃N₄. Where we compared them, HSE06's gaps of such cells lay from about 1.5 eV under measured ones (SiO₂ and AlN) to about 1 over (Nb₂O₅), so whether a level near an edge is in a real film's gap isn't settled.", "check_against_measurements": "In HSE06, eleven vertical levels in amorphous oxides were 0.9 eV from measured absorption, photoemission and detrapping energies (root mean square), which misses our bar of 0.6, though an absorption also has the attraction that these leave out. The error in a change was 1.2 eV, against 2.1 for predicting none. HSE06's thermodynamic levels in two silicate glasses failed against redox potentials in melts: under 80% of pairs were in order, and changes were worse than predicting none. A melt compensates each charge and these cells don't, and the errors follow the defect's charge, by about 1 eV for each unit.", "definitions": "A level is the Fermi level at which two relaxed charges are equal in energy, whatever barrier lies between them. A vertical level keeps the atoms of its first charge, and has no attraction between electron and hole. Each method's edges are its own highest filled and lowest empty levels of the same cell with nothing added. They can be tail states, and they and the film's own traps can lie on the miscoordinated atoms that a fast quench leaves. U is the level at which a charge gains an electron less that at which it loses one. It is given only at sites where every carrier is on or beside the defect, and the spin on the B changes in both steps with no bond between anions made or broken, so its mean needn't be the difference of the mean levels. A carrier counts as spread if under about half of it lies in a sphere of 15 atoms' volume. So small a cell can't hold a shallow, hydrogen-like state. A state with no unpaired electron is spin-restricted. Each method has its own state of each charge, which is the lowest that it found, except that one with a spread carrier has to be 0.7 eV lower to count, and one with a carrier trapped elsewhere 0.5 eV. Charges that weren't tried can be lower, as the film itself can trap further carriers. A bond is any contact within 0.45 Å of the covalent radii's sum that no third atom bridges at over 80°. Formation energies have the Fermi level at the method's own valence edge, and exchange atoms with α-rhombohedral B. They leave out what the glass itself gained, where undoing the defect shows a gain. If the B held all the change, its formal valence would be the charge. An atom's spin or share is that in its Voronoi cell.", "charges_tried": ["+3", "+2", "+1"], "site": "1 of 6", "place_angstrom": [0.69, 9.85, 6.56], "the_host_cells_atoms_by_number_of_bonds_in_r2scan": {"Al": {"4": 18, "5": 3}, "La": {"6": 6, "7": 9, "8": 5, "9": 1}, "O": {"3": 19, "4": 42, "5": 2}}, "structure_before_relaxing_made_from_the_r2scan_host": {"lattice_angstrom": [[11.308, -0.097, 0.206], [-0.097, 11.416, 0.007], [0.204, 0.007, 11.607]], "positions_angstrom": {"Al1": [1.47, 2.74, 6.25], "Al2": [2.61, 8.55, 4.9], "Al3": [5.11, 5.37, 9.05], "Al4": [10.72, 0.56, 5.37], "Al5": [3.9, 3.0, 1.41], "Al6": [9.84, 9.94, 7.42], "Al7": [2.59, 4.5, 3.79], "Al8": [10.85, 7.65, 5.43], "Al9": [9.4, 4.23, 0.49], "Al10": [3.88, 0.74, 11.05], "Al11": [4.68, 2.21, 4.29], "Al12": [1.26, 10.45, 0.66], "Al13": [3.54, 9.13, 10.35], "Al14": [1.08, 6.88, 10.67], "Al15": [7.06, 7.38, 7.76], "Al16": [10.46, 9.15, 10.4], "Al17": [0.74, 9.8, 3.15], "Al18": [0.61, 4.41, 1.35], "Al19": [4.67, 7.02, 3.39], "Al20": [3.34, 0.16, 5.91], "Al21": [7.64, 9.97, 2.11], "La22": [6.93, 4.98, 2.39], "La23": [7.05, 3.17, 10.75], "La24": [7.0, 4.27, 6.32], "La25": [4.63, 10.68, 2.52], "La26": [1.61, 1.46, 2.86], "La27": [2.09, 5.69, 7.29], "La28": [3.55, 5.96, 0.56], "La29": [10.14, 7.19, 1.77], "La30": [7.06, 10.79, 10.01], "La31": [7.03, 7.64, 11.42], "La32": [4.37, 8.85, 7.37], "La33": [9.77, 5.81, 8.59], "La34": [1.37, 3.31, 9.9], "La35": [1.24, 11.2, 8.58], "La36": [10.24, 0.76, 11.65], "La37": [6.98, 11.3, 6.13], "La38": [7.73, 7.98, 4.71], "La39": [4.73, 2.14, 8.08], "La40": [10.33, 4.53, 4.85], "La41": [9.42, 1.89, 8.11], "La42": [8.16, 1.67, 3.16], "O43": [8.83, -0.09, 1.9], "O44": [5.46, 1.11, 10.31], "O45": [1.05, 4.07, 3.05], "O46": [3.28, 5.95, 3.18], "O47": [8.37, 1.33, 10.23], "O48": [6.22, 4.05, 8.69], "O49": [2.42, 3.74, 0.78], "O50": [3.03, 7.37, 6.08], "O51": [0.83, 0.72, 0.96], "O52": [9.27, 3.98, 6.99], "O53": [4.03, 8.61, 3.82], "O54": [9.3, 4.18, 10.26], "O55": [8.14, 8.28, 2.21], "O56": [8.94, 9.78, 10.97], "O57": [5.25, 9.03, 9.96], "O58": [11.01, 3.25, 0.4], "O59": [10.76, 9.21, 8.68], "O60": [0.01, 11.2, 3.86], "O61": [0.2, 9.25, 1.59], "O62": [5.29, 3.91, 0.98], "O63": [2.28, 4.11, 5.46], "O64": [8.03, 6.43, 6.65], "O65": [5.95, 1.5, 3.35], "O66": [5.06, 2.96, 5.77], "O67": [0.86, 5.82, 9.3], "O68": [6.89, 10.2, 3.76], "O69": [5.47, 5.98, 10.64], "O70": [3.55, 4.52, 8.88], "O71": [0.3, 2.2, 5.05], "O72": [9.04, 0.99, 5.26], "O73": [10.21, 4.85, 2.09], "O74": [9.87, 6.86, 4.19], "O75": [2.8, 9.53, 8.83], "O76": [7.05, 1.78, 7.45], "O77": [2.47, 1.4, 6.81], "O78": [3.68, 3.2, 3.19], "O79": [5.31, 6.98, 1.72], "O80": [2.21, 10.49, 2.44], "O81": [11.23, 1.38, 9.61], "O82": [0.78, 3.56, 7.61], "O83": [0.45, 10.33, 10.75], "O84": [5.43, 6.63, 7.86], "O85": [3.59, 0.8, 4.32], "O86": [8.13, 3.95, 4.2], "O87": [8.21, 5.77, 0.66], "O88": [6.28, 10.05, 0.96], "O89": [6.06, 6.34, 4.24], "O90": [0.99, 5.96, 0.57], "O91": [4.71, 11.34, 6.86], "O92": [3.79, 1.29, 1.13], "O93": [8.23, 3.04, 1.16], "O94": [2.86, 1.42, 9.79], "O95": [11.26, 6.31, 6.47], "O96": [3.17, 10.48, 11.45], "O97": [10.81, 7.54, 10.97], "O98": [0.94, 8.45, 4.29], "O99": [9.76, 8.92, 5.99], "O100": [7.98, 7.35, 9.24], "O101": [2.65, 7.69, 10.85], "O102": [6.69, 8.86, 6.8], "O103": [10.95, -0.05, 6.99], "O104": [2.56, 10.01, 5.87], "O105": [8.41, 10.8, 7.94], "B106": [0.69, 9.85, 6.56]}}, "gap_in_hse06_ev": 5.22, "gap_in_r2scan_ev": 4.06, "levels": [{"charges": "+3/+2", "above_valence_edge_in_hse06_ev": 4.04, "below_conduction_edge_in_hse06_ev": 1.18, "above_valence_edge_in_r2scan_ev": 3.18}, {"charges": "+2/+1", "above_valence_edge_in_hse06_ev": 3.17, "below_conduction_edge_in_hse06_ev": 2.04, "above_valence_edge_in_r2scan_ev": 2.4}, {"charges": "+3/+1", "above_valence_edge_in_hse06_ev": 3.61, "below_conduction_edge_in_hse06_ev": 1.61, "above_valence_edge_in_r2scan_ev": 2.79}], "vertical_levels": [{"from_charge": "+2", "to_charge": "+3", "above_valence_edge_in_hse06_ev": 1.85, "below_conduction_edge_in_hse06_ev": 3.37}, {"from_charge": "+1", "to_charge": "+2", "above_valence_edge_in_hse06_ev": 0.42, "below_conduction_edge_in_hse06_ev": 4.8}], "u_by_charge_in_hse06_ev": {"+2": -0.86}, "states_in_hse06": [{"charge": "+3", "unpaired_electrons": 0, "lowest_of_the_charges_tried_at_fermi_levels": "below 3.61 eV", "formation_energy_in_r2scan_ev": -5.45, "correction_included_in_hse06_ev": 1.14, "bonds_of_the_added_B": "O at 1.34, O at 1.37, O at 1.40 Å", "other_minima": [{"uncorrected_energy_over_this_in_hse06_ev": 0.06, "unpaired_electrons": 0}], "unpaired_electrons_tried_in_either_method": [0], "starts": {"HSE06": 2, "r²SCAN": 15}, "largest_force_ev_per_angstrom": 0.034, "relaxed_positions_of_atoms_that_moved_over_0.15_angstrom": {"Al2": [2.58, 7.85, 4.66], "Al3": [5.27, 5.41, 8.98], "Al7": [2.62, 4.51, 4.01], "Al13": [3.35, 9.15, 10.09], "Al15": [7.36, 7.31, 7.63], "Al19": [4.74, 6.97, 3.56], "Al20": [3.18, 0.15, 6.01], "La24": [6.96, 4.42, 6.2], "La28": [3.63, 5.88, 0.22], "La31": [7.33, 7.62, 11.34], "La32": [4.78, 8.76, 7.3], "La33": [9.83, 5.59, 8.53], "La35": [1.12, 11.4, 8.73], "La36": [10.2, 0.89, 11.75], "La38": [7.87, 8.02, 4.6], "La42": [8.02, 1.62, 3.15], "O43": [8.69, -0.08, 1.81], "O45": [1.14, 4.21, 3.15], "O46": [3.12, 6.22, 4.11], "O50": [2.52, 7.92, 6.47], "O52": [9.14, 3.86, 6.99], "O53": [4.1, 8.54, 4.14], "O56": [8.75, 9.57, 10.84], "O57": [5.0, 9.2, 9.54], "O63": [2.45, 3.98, 5.64], "O64": [8.27, 6.4, 6.49], "O65": [5.79, 1.37, 3.3], "O66": [5.28, 2.74, 5.8], "O69": [5.69, 6.08, 10.53], "O70": [3.6, 4.83, 9.04], "O75": [2.5, 9.22, 8.44], "O76": [6.89, 1.34, 7.85], "O78": [3.79, 3.34, 3.26], "O79": [5.01, 6.69, 1.88], "O81": [11.16, 1.51, 9.66], "O83": [0.24, 10.42, 10.79], "O84": [5.69, 6.55, 7.68], "O85": [3.43, 0.8, 4.41], "O88": [6.16, 9.93, 0.95], "O91": [4.61, 11.09, 6.73], "O94": [2.81, 1.57, 9.83], "O95": [11.38, 6.23, 6.36], "O96": [2.94, 10.54, 11.13], "O100": [8.15, 7.2, 9.15], "O101": [2.62, 7.71, 10.7], "O102": [6.92, 8.8, 6.73], "O104": [1.99, 10.2, 6.34], "B106": [2.19, 9.12, 7.11]}}, {"charge": "+2", "unpaired_electrons": 1, "carriers": "on or beside the defect", "formation_energy_in_r2scan_ev": -2.27, "correction_included_in_hse06_ev": 0.54, "bonds_of_the_added_B": "O at 1.42, O at 1.49, O at 1.51 Å", "atoms_with_most_spin": [{"atom": "B106", "spin": 0.6}], "other_minima": [{"uncorrected_energy_over_this_in_hse06_ev": 0.55, "unpaired_electrons": 1}], "unpaired_electrons_tried_in_either_method": [1], "starts": {"HSE06": 2, "r²SCAN": 30}, "largest_force_ev_per_angstrom": 0.035, "relaxed_positions_of_atoms_that_moved_over_0.15_angstrom": {"Al2": [2.66, 7.84, 4.61], "Al7": [2.61, 4.54, 3.94], "Al13": [3.3, 9.12, 10.03], "Al15": [7.18, 7.29, 7.67], "Al16": [10.32, 9.15, 10.45], "Al17": [0.9, 9.79, 3.15], "La28": [3.59, 5.89, 0.25], "La31": [7.25, 7.54, 11.42], "La32": [4.65, 8.91, 7.25], "La35": [1.1, 11.3, 8.71], "La36": [10.2, 0.95, 11.71], "O43": [8.73, -0.1, 1.78], "O46": [3.16, 6.23, 3.9], "O50": [2.67, 7.77, 6.38], "O53": [4.15, 8.56, 4.0], "O56": [8.7, 9.52, 10.99], "O57": [4.97, 9.25, 9.54], "O59": [10.66, 9.32, 8.77], "O60": [0.2, 11.17, 3.93], "O64": [8.12, 6.34, 6.57], "O69": [5.6, 6.09, 10.53], "O70": [3.53, 4.78, 9.08], "O72": [9.1, 0.89, 5.16], "O75": [2.46, 9.16, 8.4], "O78": [3.74, 3.34, 3.2], "O79": [5.12, 6.74, 1.74], "O80": [2.3, 10.48, 2.32], "O83": [0.21, 10.43, 10.82], "O84": [5.5, 6.63, 7.73], "O96": [2.91, 10.53, 11.08], "O100": [8.02, 7.22, 9.18], "O101": [2.59, 7.7, 10.7], "O102": [6.86, 8.8, 6.73], "O104": [2.34, 10.09, 6.19], "B106": [2.0, 8.97, 7.0]}}, {"charge": "+1", "unpaired_electrons": 0, "carriers": "on or beside the defect", "lowest_of_the_charges_tried_at_fermi_levels": "above 3.61 eV", "formation_energy_in_r2scan_ev": 0.13, "correction_included_in_hse06_ev": 0.19, "bonds_of_the_added_B": "O at 1.37, O at 1.48, Al at 2.20 Å", "other_minima": [{"uncorrected_energy_over_this_in_hse06_ev": 0.35, "unpaired_electrons": 0}], "unpaired_electrons_tried_in_either_method": [0, 2], "starts": {"HSE06": 2, "r²SCAN": 44}, "largest_force_ev_per_angstrom": 0.017, "relaxed_positions_of_atoms_that_moved_over_0.15_angstrom": {"Al2": [2.71, 7.72, 4.19], "Al8": [10.94, 7.77, 5.74], "Al12": [1.2, 10.59, 0.61], "Al17": [0.88, 9.82, 3.06], "Al19": [4.92, 6.97, 3.24], "Al20": [3.18, 0.12, 5.9], "La22": [7.0, 4.85, 2.35], "La27": [1.99, 5.73, 7.41], "La28": [3.64, 5.86, 0.21], "La29": [10.31, 7.29, 1.93], "La31": [7.23, 7.55, 11.41], "La36": [10.2, 0.98, 11.67], "O46": [3.29, 6.13, 3.6], "O48": [6.06, 3.96, 8.58], "O50": [2.56, 7.77, 5.97], "O53": [4.2, 8.51, 3.71], "O56": [8.78, 9.58, 11.02], "O57": [5.15, 9.13, 9.76], "O60": [0.18, 11.15, 3.95], "O61": [0.15, 9.44, 1.53], "O69": [5.7, 5.91, 10.52], "O70": [3.45, 4.84, 9.18], "O72": [9.08, 0.85, 5.2], "O74": [10.01, 6.96, 4.35], "O75": [2.68, 9.47, 8.71], "O76": [7.0, 1.72, 7.31], "O79": [5.31, 6.74, 1.58], "O80": [2.27, 10.58, 2.31], "O82": [0.92, 3.65, 7.67], "O83": [0.29, 10.5, 10.77], "O89": [6.21, 6.26, 4.14], "O91": [4.62, 11.21, 6.7], "O95": [11.19, 6.2, 6.6], "O96": [3.05, 10.56, 11.29], "O97": [10.84, 7.62, 11.12], "O98": [1.14, 8.23, 3.73], "O99": [9.6, 8.91, 6.11], "O104": [2.16, 10.06, 6.01], "B106": [1.54, 8.84, 6.04]}}]}